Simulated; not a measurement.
{"formula": "CoIr5Al6", "space_group": "Cmmm", "property": "relaxed structure and formation energy", "method": {"name": "r²SCAN", "program": "our DFT code", "known_error": "On magnetic metals in our tests, it missed measured formation enthalpies by 0.08 eV per atom and volumes by 2% on average. Its competing phases and elements may have used any of our builds. Put on one zero, their energies agreed within 0.13 meV per atom in nine of ten, but about one magnetic run in fifty ended in another state."}, "notes": ["A learned potential took the relaxation's first steps, and DFT finished it. No distortion of lower symmetry was looked for, except any that an order of spins or orbitals brings, so the crystal may be unstable against one.", "The values with spin–orbit coupling rest on a further run, with no atom moved and the spins started along c. All the others leave it out. In our tests on six compounds, our DFT code and VASP differed by 0.01 eV per atom on average in the coupling's effect on the formation energy.", "The hull is built from a list of measured and predicted phases of these elements, in the same method. Most of those were relaxed by a learned potential and then loosely by DFT, which in a few left the potential's cell as it was.", "In our tests the cohesive energies of 22 transition metals missed by 0.4 eV per atom on average, and a compound carries its elements' errors in proportion.", "The states at the Fermi level are averaged over about 0.1 eV.", "A label such as Ir1 counts that element's sites, in the structure's order.", "The formation energy is relative to ferromagnetic fcc Co (lower in r²SCAN than its usual form), fcc Ir and fcc Al.", "Our list of phases has no other structure of this formula, so none was compared.", "r²SCAN puts the magnetic metals Cr, Fe and Co too low in energy beside many of their compounds, so one that has been made can seem unstable, most of all where that element is among its competing phases. In our tests, the formation energies of CoSb, Co₂P, Zr₂Co, HfCo₂, FeGe, FeSi and Cr₃Si lay about 0.1 to 0.2 eV per atom above measured ones, but those of Pt's alloys with Cr or Fe (CrPt₃, FePt, FePt₃ and Fe₃Pt) lay about as far below.", "r²SCAN can give a metal moments that are too large, or that the real one lacks, and can choose the wrong order."], "values": {"formation_energy_eV_per_atom": -0.97, "energy_above_hull_meV_per_atom": 0, "cohesive_energy_eV_per_atom": 6.13, "band_gap_eV": 0.0, "states_at_fermi_level_per_eV_per_atom": 0.17, "unenhanced_sommerfeld_coefficient_mJ_per_K2_per_mol_of_atoms": 0.41, "density_g_per_cm3": 12.43, "volume_Å3_per_atom": 13.16, "magnetic_order": "ferromagnetic", "kind_of_order_is_decided_in_this_method": true, "net_moment_μB_per_formula_unit": 0.73, "formation_energy_with_spin_orbit_eV_per_atom": -0.948, "band_gap_with_spin_orbit_eV": 0.0, "states_at_fermi_level_with_spin_orbit_per_eV_per_atom": 0.18, "dimensions_of_bonding": 3, "is_polar": false, "nearest_neighbours_Å": {"Co–Al": 2.53, "Ir–Al": 2.54}, "neighbours": {"Co": "8 Al (4 at 2.53 and 4 at 2.55 Å) and 6 Ir (2 at 2.96 and 4 at 2.97 Å)", "Ir1": "8 Al (4 at 2.56 and 4 at 2.60 Å), 2 Co at 2.96 Å and 4 Ir at 2.98 Å", "Ir2": "8 Al (2 at 2.54, 4 at 2.56 and 2 at 2.60 Å), 4 Ir (2 at 2.96 and 2 at 2.99 Å) and 2 Co at 2.97 Å", "Ir3": "8 Al (4 at 2.59, 2 at 2.61 and 2 at 2.62 Å) and 6 Ir (2 at 2.96, 2 at 2.97 and 2 at 2.98 Å)", "Al1": "6 Ir (2 at 2.54, 2 at 2.60 and 2 at 2.61 Å), 2 Co at 2.55 Å and 6 Al (1 at 2.87, 4 at 2.95 and 1 at 3.06 Å)", "Al2": "1 Co at 2.53 Å, 7 Ir at 2.56 to 2.62 Å and 6 Al at 2.91 to 3.04 Å"}, "lowest_mixture_of_other_formulas": [{"formula": "CoIr4Al5", "space_group": "P4/mmm", "share_of_atoms": 0.833, "formation_energy_eV_per_atom": -0.949, "structure_is_from": "OQMD"}, {"formula": "IrAl", "space_group": "Pm-3m", "share_of_atoms": 0.167, "formation_energy_eV_per_atom": -1.037, "structure_is_from": "the Materials Project"}], "energy_above_that_mixture_meV_per_atom": -7}, "structure": {"cell": {"a": 4.214, "b": 12.644, "c": 5.928}, "sites": [["Co", "2a", 0, 0, 0], ["Ir", "2d", 0, 0, 0.5], ["Ir", "4i", 0, 0.3339, 0], ["Ir", "4j", 0, 0.3329, 0.5], ["Al", "4l", 0, 0.5, 0.2417], ["Al", "8n", 0, 0.1636, 0.2452]], "relaxed_in": "r²SCAN", "before_relaxation": {"source": "a calculated one from the Alexandria database", "space_group": "Cmmm", "cell": {"a": 4.249, "b": 12.763, "c": 5.954}, "sites": [["Co", "2a", 0, 0, 0], ["Ir", "2d", 0, 0, 0.5], ["Ir", "4i", 0, 0.3338, 0], ["Ir", "4j", 0, 0.3328, 0.5], ["Al", "4l", 0, 0.5, 0.2415], ["Al", "8n", 0, 0.1632, 0.2456]]}}, "notes_on_the_results": {"notes": ["The relaxed crystal is itself among the listed phases, one from Alexandria."]}, "run_times": {"relaxation_and_ground_state": ["The learned potential PET-OMat, first guess at the structure, which DFT may not use (12 atoms): 12 s on 4 vCPUs (AMD EPYC).", "Our DFT code, r²SCAN single point, 2 runs (12 atoms): 11 s (72 k-points, spin-polarised) and 14 s (320 k-points, light settings) on 4 vCPUs (AMD EPYC).", "Our DFT code, r²SCAN single point, 12 runs (spin-polarised): from 9 s (12 atoms, 320 k-points, light settings) to 56 s (48 atoms, 80 k-points, light settings) on 16 vCPUs (AMD EPYC), summing to 4.1 min.", "Our DFT code, r²SCAN relaxation, 2 runs (spin-polarised, 5 steps): 14 s (12 atoms, 270 k-points) and 33 s (24 atoms, 144 k-points) on 16 vCPUs (AMD EPYC).", "Our DFT code, r²SCAN single point with band energies (12 atoms, 560 k-points, bands at 244 k-points, spin-polarised): 20 s on 16 vCPUs (AMD EPYC).", "Our DFT code, r²SCAN single point with density of states (12 atoms, 144 k-points, 1,152-point k-mesh for the density of states, spin-polarised): 13 s on 16 vCPUs (AMD EPYC).", "Our DFT code, r²SCAN+SOC single point with density of states (12 atoms, 144 k-points, 1,152-point k-mesh for the density of states): 48 s on 16 vCPUs (AMD EPYC).", "Together these used 1.7 vCPU-hours."]}}